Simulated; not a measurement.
{"formula": "Nb2RuAl3", "space_group": "P6_3/mmc", "property": "relaxed structure and formation energy", "method": {"name": "r²SCAN", "program": "dft", "known_error": "On alloys and other crystals with few anions or none in our tests, it missed measured formation enthalpies by 0.05 eV per atom and volumes by 1.5% on average. Its competing phases and elements may have used any of our builds. Put on one zero, their energies agreed within 0.13 meV per atom in nine of ten, but about one magnetic run in fifty ended in another state."}, "notes": ["A learned potential took the relaxation's first steps, and DFT finished it. No distortion of lower symmetry was looked for, except any that an order of spins or orbitals brings, so the crystal may be unstable against one.", "The hull is built from a list of measured and predicted phases of these elements, in the same method. Most of those were relaxed by a learned potential and then loosely by DFT, which in a few left the potential's cell as it was.", "In our tests the cohesive energies of 22 transition metals missed by 0.4 eV per atom on average, and a compound carries its elements' errors in proportion.", "The states at the Fermi level are averaged over about 0.1 eV.", "The formation energy is relative to bcc Nb, hcp Ru and fcc Al.", "Our list of phases has no other structure of this formula, so none was compared."], "values": {"formation_energy_eV_per_atom": -0.536, "energy_above_hull_meV_per_atom": 23, "cohesive_energy_eV_per_atom": 5.53, "band_gap_eV": 0.0, "states_at_fermi_level_per_eV_per_atom": 0.64, "unenhanced_sommerfeld_coefficient_mJ_per_K2_per_mol_of_atoms": 1.5, "density_g_per_cm3": 6.59, "volume_Å3_per_atom": 15.45, "magnetic_order": "none", "dimensions_of_bonding": 3, "is_polar": false, "nearest_neighbours_Å": {"Ru–Al": 2.51, "Nb–Nb": 2.86}, "neighbours": {"Nb": "4 Nb (1 at 2.86 and 3 at 3.20 Å), 9 Al at 2.96 Å and 3 Ru at 3.04 Å", "Ru": "6 Al at 2.51 Å and 6 Nb at 3.04 Å [icosahedron]", "Al": "2 Ru at 2.51 Å, 4 Al (2 at 2.56 and 2 at 2.62 Å) and 6 Nb at 2.96 Å [icosahedron]"}, "shortest_distances_of_other_pairs_Å": {"Ru–Ru": 4.0}, "lowest_mixture_of_other_formulas": [{"formula": "Nb2Al", "space_group": "P4_2/mnm", "share_of_atoms": 0.5, "formation_energy_eV_per_atom": -0.349, "structure_is_from": "the Materials Project"}, {"formula": "RuAl2", "space_group": "Fddd", "share_of_atoms": 0.5, "formation_energy_eV_per_atom": -0.769, "structure_is_from": "the Materials Project"}], "energy_above_that_mixture_meV_per_atom": 23}, "structure": {"cell": {"a": 5.174, "c": 7.997}, "sites": [["Nb", "4f", "1/3", "2/3", 0.071], ["Ru", "2a", 0, 0, 0], ["Al", "6h", 0.8315, 0.663, 0.25]], "relaxed_in": "r²SCAN", "before_relaxation": {"source": "a calculated one from the Alexandria database", "space_group": "P6_3/mmc", "cell": {"a": 5.211, "c": 7.992}, "sites": [["Nb", "4f", "1/3", "2/3", 0.0713], ["Ru", "2a", 0, 0, 0], ["Al", "6h", 0.8309, 0.6618, 0.25]]}}, "notes_on_the_results": {"notes": ["No lower state came from starting with parallel or opposed spins."]}, "run_times": {"relaxation_and_ground_state": ["The learned potential PET-MAD, first guess at the structure, which DFT may not use (12 atoms): 11 s on 4 vCPUs (Intel Xeon).", "r²SCAN single point, 9 runs (12 atoms): from 7 s (245 k-points, light settings) to 13 s (245 k-points, spin-polarised, light settings) on 4 vCPUs (AMD EPYC), summing to 89 s.", "r²SCAN single point, 3 runs (24 atoms, spin-polarised, light settings): from 15 s (147 k-points) to 19 s (120 k-points) on 16 vCPUs (AMD EPYC), summing to 51 s.", "r²SCAN relaxation (12 atoms, 320 k-points, 6 steps): 8 s on 16 vCPUs (AMD EPYC).", "r²SCAN single point with band energies (12 atoms, 320 k-points, bands at 129 k-points): 6 s on 16 vCPUs (AMD EPYC).", "Together these used 24 vCPU-minutes."]}}